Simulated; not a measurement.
{"formula": "CuAuGe", "space_group": "P4/nmm", "property": "plasma frequency and Fermi velocity", "method": {"name": "r²SCAN", "program": "The DFT code and BoltzTraP2 26.3.1", "known_error": "In our tests on 28 metals, its plasma frequencies missed the measured ones by 13% in the median and were mostly too high, most of all in the magnets Fe and FeSn, at 1.7 and 2.6 times the measured."}, "notes": ["BoltzTraP2 interpolated the bands from 495 irreducible k-points. The sums over the Fermi surface are at 300 K, without spin–orbit coupling. The plasma frequency is Drude's, unscreened. All electrons are taken to have one mean free path λ, which isn't calculated. Correlations that make electrons heavier are left out."], "values": {"plasma_frequency_eV": 7.93, "rms_fermi_velocity_1e5_m_per_s": 10.7, "resistivity_times_mean_free_path_1e-16_ohm_m2": 8.67, "lowest_plasma_frequency_eV": 7.26, "highest_plasma_frequency_eV": 8.25, "resistivity_times_mean_free_path_along_best_axis_1e-16_ohm_m2": 8.11, "resistivity_times_mean_free_path_along_worst_axis_1e-16_ohm_m2": 10.1}, "structure": {"origin_choice": 2, "cell": {"a": 3.929, "c": 6.203}, "sites": [["Cu", "2a", 0.75, 0.25, 0], ["Au", "2c", 0.25, 0.25, 0.296], ["Ge", "2c", 0.25, 0.25, 0.7139]], "relaxed_in": "r²SCAN", "starting_structure": "a calculated one from the Alexandria database"}, "ground_state": {"method": "r²SCAN", "program": "dft", "energy_above_hull_meV_per_atom": 113, "magnetic_order": "none"}, "notes_on_the_results": {"notes": ["The plasma frequency is 8.25 eV in the ab plane and 7.26 along c, with a root mean square of 7.93. On their own k-mesh, these sums have 0.34 states per eV and atom at the Fermi level.", "The resistivity times λ is 8.11 × 10⁻¹⁶ Ω m² in the ab plane and 10.1 along c, with a harmonic mean of 8.67."]}, "run_times": {"this_property": ["r²SCAN single point with band energies, 4 runs (6 atoms, 490 k-points): from 12 s (bands at 84 k-points) to 22 s (bands at 320 k-points) on 4 vCPUs (AMD EPYC), summing to 68 s.", "r²SCAN single point with band energies (6 atoms, 490 k-points, bands at 495 k-points): 9 s on 16 vCPUs (AMD EPYC).", "BoltzTraP2, band interpolation and Boltzmann transport, 3 runs (6 atoms, 7 bands): from 12 s (84 irreducible k-points) to 13 s (196 irreducible k-points) on 4 vCPUs (AMD EPYC), summing to 37 s.", "Together these used 9.4 vCPU-minutes."]}}